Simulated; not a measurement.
{"formula": "YIn(PO4)2", "space_group": "I-4m2", "property": "orbital make-up of the electronic states", "method": {"name": "r²SCAN, with Löwdin's projections of the states", "program": "our DFT code", "known_error": "In our tests on 61 crystals, our DFT code and VASP agreed within 0.05 eV on a centre and 1 point on a share nine times in ten, but another choice of orbitals often changes a share by 10 to 60% of itself, and typically moves a centre by 0.1 eV, or by 0.3 for an early metal's d and 0.7 for a metal's p."}, "notes": ["Our DFT code projects the states on free atoms' orbitals, made orthogonal by Löwdin's method, and our own script averages over energy, so counts and shares are approximate.", "A shell's centre is the mean energy of the middle 80% of its filled states, over all its element's atoms, and its marks are the means around their 10% and 90% points. Its count includes its share of the bonds, so a formally empty shell has one too.", "What a shell has below the lowest energy that is counted, as in the 2s bands of N, O and F, is left out, so its count can be short.", "Energies are from the valence-band top, and states are counted down to −12 eV, or −17 for In 5s. A shell may have gaps between its marks, so its centre is a mean and needn't be a level. Weight in a distant band can pull a mark far out, and the centre too.", "The shares of the highest filled and the lowest empty state are means over any states that are degenerate with them. Those within 0.3 eV can differ, since a flatter band nearby can outweigh that state.", "The rest of the states lies in shells that aren't named, such as most elements' outer s, or in no orbital, as between the atoms. Most metals' empty p shells aren't projected on, so their neighbours' counts and shares take in part of that weight.", "The d shell of Y is wide enough to take in part of the neighbours' states, so its weight in the filled states can be too high.", "These states are calculated without spin–orbit coupling, which would split In 5p.", "The remaining notes are on the crystal's structure and ground state.", "The gap in r²SCAN is typically 20 to 30% too narrow, by our tests."], "values": {"filled_shells": {"Y 4d": {"electrons_per_atom": 1.1, "centre_eV": -3.34, "lower_mark_eV": -6.5, "upper_mark_eV": -0.9}, "In 5s": {"electrons_per_atom": 0.5, "centre_eV": -6.03, "lower_mark_eV": -8.3, "upper_mark_eV": -2.9}, "In 5p": {"electrons_per_atom": 0.7, "centre_eV": -4.57, "lower_mark_eV": -7.3, "upper_mark_eV": -1.9}, "P 3p": {"electrons_per_atom": 1.0, "centre_eV": -4.97, "lower_mark_eV": -6.0, "upper_mark_eV": -3.0}, "O 2p": {"electrons_per_atom": 5.0, "centre_eV": -2.62, "lower_mark_eV": -6.1, "upper_mark_eV": -0.5}}, "shares_within_0.3_eV_of_the_valence_band_top_percent": {"O 2p": 98, "the rest": 1}, "shares_within_0.3_eV_of_the_conduction_band_bottom_percent": {"In 5s": 55, "O 2p": 12, "the rest": 31}, "shares_of_the_highest_filled_state_percent": {"O 2p": 99, "the rest": 1}, "shares_of_the_lowest_empty_state_percent": {"In 5s": 55, "O 2p": 9, "the rest": 36}}, "structure": {"cell": {"a": 6.817, "c": 5.949}, "sites": [["Y", "2a", 0, 0, 0], ["In", "2c", 0, 0.5, 0.25], ["P", "2b", 0, 0, 0.5], ["P", "2d", 0, 0.5, 0.75], ["O", "8i", 0.1774, 0, 0.6614], ["O", "8i", 0.3258, 0, 0.085]], "relaxed_in": "r²SCAN", "starting_structure": "a calculated one, made by putting other elements into a structure from the Materials Project or the Crystallography Open Database and relaxing it with the learned potential PET-OMat"}, "ground_state": {"method": "r²SCAN", "program": "our DFT code", "energy_above_hull_meV_per_atom": 28, "magnetic_order": "none"}, "run_times": {"this_property": ["Our DFT code, r²SCAN single point with density of states (12 atoms, 6×6×6 k-mesh, 13×13×13 k-mesh for the density of states): 15 s on 16 vCPUs (AMD EPYC)."]}}